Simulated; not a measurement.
{"formula": "Ag2Ga3Al6", "space_group": "R-3m", "property": "electric field gradients and quadrupole couplings", "method": {"name": "r²SCAN", "program": "dft", "known_error": "In our tests on 74 crystals, 83 quadrupole couplings of various elements lay typically 10% from the measured ones, and within 25% four times in five, though small ones can be far off."}, "notes": ["The gradients are for atoms at rest. Vzz is the tensor's principal value of largest size. A coupling is the size of eQVzz/h, for the isotope's tabulated quadrupole moment Q (Stone, IAEA, INDC(NDS)-0833, 2021). A site's number counts its element's sites in the structure's order."], "caution": "Some of these results are doubtful; see the notes after them.", "values": {"sites": {"Ag": {"Vzz_1e21_V_per_m2": -1.38, "asymmetry": 0.0}, "Ga1": {"Vzz_1e21_V_per_m2": -3.29, "asymmetry": 0.0, "isotope": "69Ga", "quadrupole_coupling_size_MHz": 13.6, "highest_NQR_line_MHz": 6.8}, "Ga2": {"Vzz_1e21_V_per_m2": -4.81, "asymmetry": 0.0, "isotope": "69Ga", "quadrupole_coupling_size_MHz": 19.9, "highest_NQR_line_MHz": 9.94}, "Al1": {"Vzz_1e21_V_per_m2": -0.35, "asymmetry": 0.0, "Vzz_axis": "along c", "isotope": "27Al", "quadrupole_coupling_size_MHz": 1.25, "highest_NQR_line_MHz": 0.374}, "Al2": {"Vzz_1e21_V_per_m2": -0.96, "asymmetry": 0.0, "Vzz_axis": "along c", "isotope": "27Al", "quadrupole_coupling_size_MHz": 3.41, "highest_NQR_line_MHz": 1.02}, "Al3": {"Vzz_1e21_V_per_m2": 0.23, "asymmetry": 0.0, "Vzz_axis": "along c", "isotope": "27Al", "quadrupole_coupling_size_MHz": 0.807, "highest_NQR_line_MHz": 0.242}}}, "structure": {"cell": {"a": 2.923, "c": 73.457}, "sites": [["Ag", "6c", 0, 0, 0.4549], ["Ga", "3a", 0, 0, 0], ["Ga", "6c", 0, 0, 0.2722], ["Al", "6c", 0, 0, 0.0915], ["Al", "6c", 0, 0, 0.1817], ["Al", "6c", 0, 0, 0.3641]], "relaxed_in": "r²SCAN", "starting_structure": "a calculated one from the Alexandria database"}, "ground_state": {"method": "r²SCAN", "program": "dft", "energy_above_hull_meV_per_atom": 56, "magnetic_order": "none"}, "notes_on_the_results": {"notes": ["At Al3, a coarser mesh of k-points changes the gradient by 10%.", "By Löwdin's projections, Al1's p orbital along the axis of Vzz holds 0.79 electrons, and the two across it 0.69 each on average; Al2's p orbital along the axis of Vzz holds 0.84 electrons, and the two across it 0.70 each on average; Al3's p orbital along the axis of Vzz holds 0.62 electrons, and the two across it 0.64 each on average. These counts move charge from anions to cations, so they compare only between sites with like neighbours, and to about 0.03 electron. In our tests an imbalance of under 0.2 electron followed the gradient poorly.", "At Ag, Ga1 and Ga2, a coarser mesh of k-points may change the gradient by up to a quarter, or by 0.04 × 10²¹ V/m² where it is small."]}, "run_times": {"this_property": ["r²SCAN single point with electric field gradients (11 atoms, 1,156 k-points): 11 s on 16 vCPUs (AMD EPYC).", "r²SCAN single point with electric field gradients (11 atoms, 625 k-points): 16 s on 4 vCPUs (AMD EPYC).", "r²SCAN single point (11 atoms, 625 k-points): 21 s on 4 vCPUs (AMD EPYC).", "Together these used 5.4 vCPU-minutes."]}}